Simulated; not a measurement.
{"formula": "C17H18N2OS", "space_group": "P-1", "property": "Bader charges", "method": {"name": "r²SCAN+rVV10, with Bader's analysis of the density", "program": "our DFT code", "known_error": "In our tests on over 100 crystals, our DFT code's and VASP's mean charges of an element differed by 0.01 e in the median, and by about 0.3 e at most, in perchlorates, where our DFT code's match a calculation with all the electrons."}, "notes": ["Sites are numbered by element in the order of the structure's list, and are given only where an element's atoms differ by 0.05 e or more.", "A Bader charge is not an oxidation state: in a salt it's usually smaller, and in an alloy it also counts how the atoms share the space.", "Our own script averages the atoms' charges, and gives any maximum of the density on a bond between two like atoms of a non-metal or metalloid to those atoms.", "The remaining notes are on the crystal's structure and ground state.", "In a crystal of molecules, the gap in r²SCAN+rVV10 was typically 35 to 45% narrower than by G₀W₀ in our tests."], "caution": "The crystal's structure or ground state is in some doubt; see the notes after the results.", "structure": {"cell": {"a": 7.107, "b": 8.947, "c": 12.67, "alpha": 98.11, "beta": 107.35, "gamma": 96.71}, "sites": [["C", "2i", 0.0091, 0.0642, 0.3262], ["C", "2i", 0.0299, 0.223, 0.3289], ["C", "2i", 0.0805, 0.6875, 0.6214], ["C", "2i", 0.1315, 1.0018, 0.6301], ["C", "2i", 0.1269, 0.4759, 0.8996], ["C", "2i", 0.1614, 0.2943, 0.2715], ["C", "2i", 0.1339, 0.3328, 0.9296], ["C", "2i", 0.1406, -0.0311, 0.2837], ["C", "2i", 0.2203, 0.756, 0.5785], ["C", "2i", 0.2468, 0.9137, 0.5842], ["C", "2i", 0.2711, 0.5377, 0.8575], ["C", "2i", 0.2832, 0.2501, 0.9185], ["C", "2i", 0.2899, 0.0987, 0.956], ["C", "2i", 0.4129, 0.7792, 0.1397], ["C", "2i", 0.418, 0.4542, 0.8434], ["C", "2i", 0.4281, 0.3102, 0.8736], ["C", "2i", 0.4413, 0.5082, 0.3063], ["H", "2i", 0.0101, 0.5391, 0.909], ["H", "2i", 0.0224, 0.2833, 0.963], ["H", "2i", 0.0616, 0.5647, 0.6191], ["H", "2i", 0.1497, 0.124, 0.6311], ["H", "2i", 0.1215, 0.8543, 0.303], ["H", "2i", 0.1081, -0.0413, 0.193], ["H", "2i", 0.1627, 0.0665, 0.9841], ["H", "2i", 0.2706, 0.6497, 0.8342], ["H", "2i", 0.2897, 0.0076, 0.8885], ["H", "2i", 0.2981, 0.021, 0.3223], ["H", "2i", 0.3081, 0.6871, 0.5411], ["H", "2i", 0.3346, 0.3822, 0.151], ["H", "2i", 0.3181, 0.4382, 0.4204], ["H", "2i", 0.3055, 0.7161, 0.17], ["H", "2i", 0.3319, 0.8093, 0.0597], ["H", "2i", 0.3547, 0.969, 0.5507], ["H", "2i", 0.426, 0.1034, 0.0263], ["H", "2i", 0.4791, 0.8867, 0.1996], ["O", "2i", 0.1467, 0.2443, 0.1733], ["N", "2i", 0.297, 0.4211, 0.3357], ["N", "2i", 0.4362, 0.4757, 0.1994], ["S", "2i", 0.3915, 0.3555, 0.595]], "relaxed_in": "r²SCAN+rVV10", "starting_structure": "a measured one from the Crystallography Open Database"}, "values": {"mean_charges_e": {"C": 0.13, "H": 0.09, "O": -1.21, "N": -1.32, "S": -0.01}, "charges_of_unlike_sites_e": {"C1": 0.0, "C2": -0.05, "C3": -0.05, "C4": -0.03, "C5": -0.04, "C6": 1.47, "C7": -0.05, "C8": -0.01, "C9": -0.04, "C10": -0.05, "C11": -0.02, "C12": -0.01, "C13": -0.02, "C14": -0.01, "C15": 0.35, "C16": 0.02, "C17": 0.74, "H1": 0.06, "H2": 0.05, "H3": 0.07, "H4": 0.08, "H5": 0.03, "H6": 0.05, "H7": 0.03, "H8": 0.05, "H9": 0.03, "H10": 0.02, "H11": 0.06, "H12": 0.51, "H13": 0.48, "H14": 0.03, "H15": 0.02, "H16": 0.05, "H17": 0.02, "H18": 0.04}, "mean_basin_volumes_Å3": {"C": 9.9, "H": 6.4, "O": 17.5, "N": 13.6, "S": 32.4}}, "ground_state": {"method": "r²SCAN+rVV10", "program": "our DFT code", "energy_above_hull_meV_per_atom": 147, "magnetic_order": "none"}, "notes_on_the_results": {"notes": ["The basins leave out 4% of the cell, where the density is under 0.001 electrons per bohr³.", "The remaining notes are on the crystal's structure and ground state.", "The crystal's relaxation moved far from the starting structure.", "Its volume ends 7% smaller than in the measured structure from which it began. The calculation leaves out thermal and zero-point expansion."]}, "run_times": {"this_property": ["Our DFT code, r²SCAN+rVV10 single point with Bader charges (78 atoms, 72 k-points): 1.9 min on 16 vCPUs (Intel Xeon)."]}}